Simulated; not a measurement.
{"material": "amorphous SiO₂/largely crystalline HfO₂ with an oxide layer of 75% V and 25% Sr", "family": "dipole layers between amorphous silica and largely crystalline hafnia", "design": {"dopant": "V", "codopant": "Sr", "share": 25}, "added_cations_1e14_per_cm2": {"Sr": 1.81, "V": 5.44}, "method": "Learned potentials made this structure. NEP89 quenched the two films, and PET-MAD relaxed them, and then, with every mass set to 25 u, melted the middle of the stack at 5000 K, held it at 3200 K for 4.5 ps, cooled it to 1400 K in 9 ps and then to 100 K, and relaxed it. r²SCAN at 500 eV (PAW, Γ point, dipole correction) then relaxed it for up to 12 steps, towards 0.12 eV/Å. Atoms tagged 0 stayed where the potentials put them, and those tagged 2 moved as one body. The undoped stacks' and crystalline oxides' values were calculated beforehand in the DFT code, with the same PAW files. A threshold shift is the vacuum step of a blank, which is the same stack with a layer of HfO₂, less this stack's.", "check_against_measurements": "This method missed its check: for six elements, differences between mean shifts were 0.32 V off, where 0.25 was allowed and predicting no change gives 0.44. That supports a large change's direction, and not its size. The other quantities are unchecked. Measured with Sr alone, in other stacks: the most negative of five caps of unknown dose (Kirsch et al., Applied Physics Letters, 2008), whose shifts were 0.25 to 0.6 V in size (Sivasubramani et al., VLSI Symposium 2007). No measured shift was compared for V.", "limits": "There is no silicon channel, gate metal or fixed charge, and the layer was put at the interface by hand. The potentials have no explicit long-range electrostatics. PET-MAD's energies favour large dipoles more than r²SCAN's do, so it probably exaggerates differences between layers. The slab's free faces can set its gap. The melt's height is fixed by an assumed volume for each oxide, which the added thickness mostly repeats.", "note": "This is one small glass. Its step scatters from glass to glass by 0.6 to 1.2 V, depending on the layer, so only the mean of many is a prediction. A state's shares are as the DFT code divides it among the atoms, and another division would give other shares.", "zero_of_the_shifts": "The blank only adds HfO₂ to HfO₂, which should shift nothing, yet its vacuum step lies 0.26 ± 0.05 V from that of the stack with no layer, for an unknown cause. So the zero of these shifts is unsure by about that much, and those from the blank were mostly more negative than the measured ones.", "threshold_shift_of_all_cells_V": {"mean": -0.378, "standard_error": 0.071, "cells": 126, "mean_from_the_stack_with_no_layer": -0.111}, "r2SCAN": {"vacuum_step_hafnia_less_silica_eV": -1.289, "slab_gap_eV": 1.934, "highest_filled_state_shares": {"O": 0.93, "Si": 0.04, "Hf": 0.0, "Sr": 0.01, "V": 0.02}, "lowest_empty_state_shares": {"O": 0.27, "Si": 0.0, "Hf": 0.02, "Sr": 0.0, "V": 0.71}, "threshold_shift_V": -0.001, "largest_force_left_eV_per_angstrom": 0.086, "dopants": {"Sr": {"effective_coordination_number": 4.2, "oxygen_bond_angstrom": 2.477, "share_of_its_oxygens_on_Si": 0.4, "share_of_its_oxygens_on_Hf": 0.2}, "V": {"effective_coordination_number": 3.97, "oxygen_bond_angstrom": 1.728, "share_of_its_oxygens_on_Si": 0.3, "share_of_its_oxygens_on_Hf": 0.48}}, "Si_O_Si_bridges": 43, "oxygens_on_one_Si": 10, "O_O_bonds": 0}, "structure_from_the_learned_potentials": {"cell_angstrom": [10.5, 10.5, 30.0], "elements": "O Si O Si O O O Si Si Si Si O O O O O O O Si O O O O O O O O Si Si O O O Si Si Si Si O O O O O Si O Si Si O O Si O O O Si Si Si O O Si O O O O O O O O O O Si Si O O Si O O O Hf Hf O O O O Hf Hf O O Hf O O O Hf Hf O Hf O O O O O O Hf Hf Hf O Hf Hf O O O O O O O O O Hf Hf Hf O O O O Hf Hf O O O Hf O O Hf O Hf Hf O Hf O O O O Hf O O O O O O O Sr V O O O O O O O O Sr V O O V V O V O O O V", "tags": "0001110010001000011100110010001011000011000011100001111111001111101111101221112211222212211111211122221112111111111222212222221111212121221222221111111111111111111111111", "positions_angstrom": [[5.39, 8.342, 5.932], [2.246, 3.444, 6.016], [2.34, 6.485, 8.0], [3.56, 8.904, 11.052], [9.101, 5.272, 10.816], [8.432, 8.036, 14.709], [1.194, 2.421, 5.298], [0.856, 8.887, 6.514], [7.72, 4.577, 10.195], [4.861, 2.137, 6.63], [2.404, 6.354, 6.371], [0.125, 1.775, 7.624], [9.427, 9.626, 10.674], [1.341, 10.381, 6.077], [5.27, 7.155, 8.248], [6.27, 3.005, 6.642], [5.158, 4.375, 8.491], [5.372, 2.395, 10.456], [1.896, 1.08, 11.189], [6.421, 6.401, 14.774], [3.773, 2.955, 5.724], [7.704, 4.504, 8.526], [8.645, 0.154, 13.064], [3.302, 3.852, 10.193], [3.962, 6.274, 6.002], [1.108, 8.76, 8.112], [2.503, 8.004, 10.228], [6.443, 4.4, 7.495], [5.823, 9.786, 6.546], [7.312, 9.922, 5.957], [7.261, 0.501, 10.26], [1.628, 7.661, 5.776], [3.489, 4.149, 14.566], [6.784, 1.874, 11.004], [0.986, 2.712, 8.604], [5.941, 8.342, 9.103], [6.418, 5.698, 6.503], [5.719, 9.681, 8.174], [3.047, 10.445, 10.993], [4.411, 8.587, 15.559], [4.353, 1.982, 8.182], [0.433, 1.247, 6.12], [5.031, 0.62, 6.072], [8.786, 10.09, 6.51], [9.856, 10.048, 12.181], [5.057, 8.59, 10.462], [3.726, 8.516, 12.644], [1.553, 7.498, 9.014], [9.752, 8.802, 6.247], [9.444, 0.815, 5.658], [1.853, 4.984, 5.681], [2.611, 3.88, 11.681], [0.134, 5.126, 10.321], [10.044, 8.282, 14.544], [0.628, 0.498, 12.011], [2.373, 2.329, 12.076], [7.154, 0.512, 13.646], [6.539, 5.429, 10.799], [0.121, 3.906, 9.251], [8.699, 10.322, 8.125], [7.491, 8.403, 9.566], [5.084, 4.124, 15.008], [3.424, 4.481, 12.946], [0.406, 6.594, 9.679], [1.508, 1.671, 9.732], [2.088, 3.343, 7.615], [1.231, 4.748, 11.466], [8.234, 9.893, 9.612], [4.506, 3.161, 9.336], [7.87, 3.018, 10.704], [6.556, 1.567, 12.579], [5.295, 6.881, 6.646], [8.836, 3.66, 20.829], [7.767, 0.548, 24.698], [7.439, 9.298, 22.884], [4.56, 5.975, 20.546], [7.339, 2.255, 20.327], [0.904, 7.908, 20.99], [10.208, 0.553, 24.647], [4.91, 9.304, 22.688], [3.553, 7.84, 20.51], [2.023, 4.278, 19.377], [1.076, 4.048, 23.173], [2.516, 4.046, 24.699], [4.957, 7.552, 24.646], [8.913, 5.798, 24.273], [8.868, 0.748, 20.479], [7.767, 4.048, 24.702], [2.19, 2.298, 22.885], [10.329, 2.24, 20.509], [9.095, 4.135, 17.619], [3.04, 2.657, 18.816], [7.018, 1.54, 17.12], [6.176, 0.656, 21.083], [2.517, 0.547, 24.699], [5.272, 0.165, 16.974], [8.793, 7.598, 20.443], [8.208, 5.61, 16.215], [7.439, 2.299, 22.886], [3.661, 5.797, 24.274], [3.662, 9.296, 24.273], [6.326, 4.049, 23.174], [0.64, 5.962, 19.331], [9.669, 5.616, 20.589], [4.825, 9.474, 20.619], [2.189, 9.298, 22.885], [0.449, 0.884, 17.288], [3.448, 8.984, 18.072], [0.248, 9.157, 18.728], [5.967, 9.073, 18.942], [0.814, 0.512, 21.036], [6.085, 3.682, 21.018], [3.515, 4.176, 20.81], [8.445, 0.037, 17.406], [4.386, 2.327, 20.362], [1.076, 0.548, 23.174], [8.913, 2.298, 24.275], [10.208, 4.053, 24.643], [10.162, 2.305, 22.689], [1.594, 7.205, 17.11], [7.768, 7.548, 24.698], [1.077, 7.548, 23.171], [8.912, 9.298, 24.274], [2.517, 7.546, 24.697], [10.161, 9.307, 22.687], [10.16, 5.807, 22.688], [9.968, 9.411, 20.646], [8.479, 5.484, 18.909], [6.208, 9.63, 13.551], [1.927, 7.602, 19.21], [2.189, 5.796, 22.884], [7.136, 7.308, 19.169], [6.326, 7.548, 23.173], [3.626, 0.482, 20.455], [6.326, 0.547, 23.172], [8.32, 2.444, 18.49], [7.439, 5.797, 22.887], [10.208, 7.553, 24.644], [3.116, 5.936, 18.983], [3.662, 2.297, 24.275], [4.912, 2.304, 22.69], [4.957, 4.052, 24.646], [4.958, 0.549, 24.645], [4.91, 5.806, 22.689], [0.23, 3.283, 18.762], [6.104, 7.558, 21.047], [3.78, 0.282, 14.267], [2.879, 1.307, 16.755], [1.291, 6.064, 15.949], [0.334, 4.824, 16.6], [8.522, 7.833, 17.437], [0.873, 4.032, 21.088], [2.762, 2.896, 15.146], [5.869, 5.844, 19.148], [7.456, 3.404, 16.392], [10.485, 9.348, 15.68], [10.296, 8.714, 13.008], [7.135, 6.877, 12.442], [4.949, 9.035, 17.316], [6.136, 7.559, 17.075], [2.784, 5.51, 15.267], [4.49, 9.375, 14.027], [6.758, 4.681, 15.042], [0.33, 6.885, 14.719], [7.638, 7.233, 16.125], [7.477, 4.326, 13.665], [7.153, 1.02, 15.153], [5.848, 2.03, 18.861], [10.067, 10.034, 17.279]]}, "structure_after_r2SCAN": {"cell_angstrom": [10.5, 10.5, 30.0], "elements": "O Si O Si O O O Si Si Si Si O O O O O O O Si O O O O O O O O Si Si O O O Si Si Si Si O O O O O Si O Si Si O O Si O O O Si Si Si O O Si O O O O O O O O O O Si Si O O Si O O O Hf Hf O O O O Hf Hf O O Hf O O O Hf Hf O Hf O O O O O O Hf Hf Hf O Hf Hf O O O O O O O O O Hf Hf Hf O O O O Hf Hf O O O Hf O O Hf O Hf Hf O Hf O O O O Hf O O O O O O O Sr V O O O O O O O O Sr V O O V V O V O O O V", "tags": "0001110010001000011100110010001011000011000011100001111111001111101111101221112211222212211111211122221112111111111222212222221111212121221222221111111111111111111111111", "positions_angstrom": [[5.39, 8.342, 5.932], [2.246, 3.444, 6.016], [2.34, 6.485, 8.0], [3.58, 8.9, 11.017], [9.12, 5.24, 10.824], [8.735, 7.84, 14.419], [1.194, 2.421, 5.298], [0.856, 8.887, 6.514], [7.752, 4.516, 10.184], [4.861, 2.137, 6.63], [2.404, 6.354, 6.371], [0.125, 1.775, 7.624], [9.525, 9.551, 10.529], [1.341, 10.381, 6.077], [5.27, 7.155, 8.248], [6.27, 3.005, 6.642], [5.158, 4.375, 8.491], [5.42, 2.378, 10.433], [1.988, 1.083, 11.132], [6.676, 6.252, 14.568], [3.773, 2.955, 5.724], [7.704, 4.504, 8.526], [8.786, 0.004, 12.896], [3.316, 3.834, 10.149], [3.962, 6.274, 6.002], [1.108, 8.76, 8.112], [2.507, 8.019, 10.209], [6.443, 4.4, 7.495], [5.823, 9.786, 6.546], [7.312, 9.922, 5.957], [7.28, 0.424, 10.248], [1.628, 7.661, 5.776], [3.754, 4.098, 14.415], [6.835, 1.828, 10.947], [0.986, 2.712, 8.604], [5.941, 8.342, 9.103], [6.418, 5.698, 6.503], [5.719, 9.681, 8.174], [3.146, 10.46, 10.933], [4.625, 8.474, 15.348], [4.353, 1.982, 8.182], [0.433, 1.247, 6.12], [5.031, 0.62, 6.072], [8.786, 10.09, 6.51], [10.006, 9.947, 12.016], [5.074, 8.582, 10.452], [3.713, 8.478, 12.592], [1.553, 7.498, 9.014], [9.752, 8.802, 6.247], [9.444, 0.815, 5.658], [1.853, 4.984, 5.681], [2.66, 3.873, 11.639], [0.159, 5.116, 10.328], [10.345, 8.112, 14.265], [0.72, 0.464, 11.906], [2.43, 2.323, 12.046], [7.307, 0.369, 13.473], [6.562, 5.327, 10.814], [0.121, 3.906, 9.251], [8.699, 10.322, 8.125], [7.5, 8.359, 9.542], [5.363, 3.967, 14.744], [3.573, 4.48, 12.818], [0.412, 6.592, 9.694], [1.572, 1.676, 9.692], [2.088, 3.343, 7.615], [1.271, 4.736, 11.457], [8.257, 9.84, 9.581], [4.533, 3.147, 9.328], [7.944, 2.941, 10.615], [6.675, 1.503, 12.518], [5.295, 6.881, 6.646], [9.131, 3.562, 20.532], [8.046, 0.443, 24.375], [7.718, 9.193, 22.562], [4.861, 5.849, 20.223], [7.635, 2.164, 20.06], [1.183, 7.799, 20.688], [10.487, 0.448, 24.324], [5.189, 9.199, 22.366], [3.847, 7.712, 20.236], [2.334, 4.176, 19.051], [1.356, 3.942, 22.851], [2.795, 3.941, 24.377], [5.236, 7.447, 24.324], [9.192, 5.693, 23.951], [9.139, 0.624, 20.219], [8.046, 3.942, 24.379], [2.469, 2.192, 22.563], [10.615, 2.131, 20.179], [9.406, 4.01, 17.328], [3.356, 2.556, 18.505], [7.315, 1.406, 16.901], [6.432, 0.561, 20.768], [2.796, 0.442, 24.377], [5.543, 0.062, 16.745], [9.086, 7.489, 20.134], [8.498, 5.462, 15.945], [7.718, 2.194, 22.564], [3.94, 5.692, 23.952], [3.941, 9.191, 23.95], [6.606, 3.944, 22.852], [0.945, 5.857, 19.026], [9.978, 5.511, 20.278], [5.09, 9.361, 20.306], [2.468, 9.193, 22.562], [0.724, 0.76, 16.944], [3.762, 8.857, 17.852], [0.544, 9.06, 18.432], [6.296, 8.979, 18.669], [1.096, 0.411, 20.706], [6.364, 3.599, 20.708], [3.797, 4.07, 20.498], [8.744, -0.113, 17.159], [4.672, 2.215, 20.061], [1.355, 0.443, 22.851], [9.192, 2.193, 23.952], [10.487, 3.948, 24.321], [10.441, 2.2, 22.367], [1.834, 7.176, 16.834], [8.047, 7.442, 24.376], [1.356, 7.443, 22.849], [9.191, 9.192, 23.951], [2.796, 7.441, 24.375], [10.44, 9.202, 22.365], [10.44, 5.702, 22.365], [10.236, 9.313, 20.338], [8.781, 5.354, 18.611], [6.37, 9.491, 13.33], [2.222, 7.494, 18.935], [2.468, 5.691, 22.562], [7.434, 7.183, 18.875], [6.606, 7.443, 22.851], [3.906, 0.371, 20.117], [6.605, 0.442, 22.85], [8.655, 2.308, 18.241], [7.719, 5.692, 22.565], [10.487, 7.448, 24.322], [3.416, 5.837, 18.667], [3.941, 2.192, 23.953], [5.191, 2.198, 22.368], [5.236, 3.947, 24.324], [5.237, 0.444, 24.323], [5.19, 5.701, 22.367], [0.534, 3.186, 18.441], [6.395, 7.431, 20.728], [4.031, 0.242, 14.142], [3.14, 1.194, 16.482], [1.606, 5.999, 15.702], [0.654, 4.758, 16.34], [8.838, 7.7, 17.13], [1.168, 3.904, 20.761], [2.968, 2.882, 14.992], [6.159, 5.733, 18.805], [7.756, 3.257, 16.14], [10.775, 9.191, 15.383], [10.537, 8.595, 12.738], [7.372, 6.848, 12.297], [5.256, 8.935, 17.084], [6.433, 7.482, 16.793], [3.162, 5.481, 15.155], [4.656, 9.299, 13.865], [7.043, 4.524, 14.821], [0.675, 6.735, 14.39], [7.927, 7.083, 15.848], [7.784, 4.191, 13.457], [7.378, 0.837, 14.979], [6.153, 1.932, 18.578], [10.363, 9.896, 16.98]]}, "run_times": ["melt and quench of 2 cells with the learned potential PET-MAD, 64 runs (169 atoms): 2,301 to 7,429 s each on 4 vCPUs (AMD EPYC, Intel Xeon).", "r²SCAN relaxation, 128 runs (169 atoms): 111 to 795 s each on 16 vCPUs (AMD EPYC, Intel Xeon).", "HSE06 single point, 4 runs (169 atoms): 723 to 1,147 s each on 16 vCPUs (AMD EPYC, Intel Xeon)."]}